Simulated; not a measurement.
{"formula": "C7H9NO3", "space_group": "P2_12_12_1", "property": "spin–orbit splittings at the band edges", "method": {"name": "r²SCAN with spin–orbit coupling", "program": "dft", "known_error": "In our tests on 11 semiconductors with no atom heavier than tellurium, r²SCAN's split-off energies were typically 5% under the measured ones (in Carrier and Wei, arXiv:cond-mat/0403409), while its gaps are usually too narrow, and its spin splittings have had only one test against measurement (Sakano et al., arXiv:1205.3005)."}, "notes": ["The bands, and so the gap, were made self-consistent with spin–orbit coupling, with no atom moved.", "Coordinates of k are in the reciprocal axes of the conventional cell.", "The remaining notes are on the crystal's structure and ground state.", "In a crystal of molecules, the gap in r²SCAN+rVV10 was typically 35 to 45% narrower than by G₀W₀ in our tests."], "values": {"r²SCAN_gap_without_the_coupling_eV": 2.7, "r²SCAN_gap_with_the_coupling_eV": 2.7, "valence_top_at": "zone-boundary point k = (0.5, 0, 0.5)", "conduction_bottom_at": "near k = (0.33, 0, 0)", "valence_spin_splitting_meV": 0, "conduction_spin_splitting_meV": 0}, "structure": {"cell": {"a": 5.399, "b": 9.701, "c": 13.161}, "sites": [["C", "4a", 0.0492, 0.1442, 0.0794], ["C", "4a", 0.0925, 0.998, 0.7164], ["C", "4a", 0.0926, 0.841, 0.7063], ["C", "4a", 0.0915, 0.0142, 0.5216], ["C", "4a", 0.1388, 0.0038, 0.0528], ["C", "4a", 0.1572, 0.2141, 0.171], ["C", "4a", 0.1825, 0.0693, 0.6214], ["H", "4a", 0.0341, 0.4279, 0.9839], ["H", "4a", 0.0102, 0.9423, 0.0087], ["H", "4a", 0.0515, 0.3077, 0.8465], ["H", "4a", 0.0476, 0.7962, 0.7799], ["H", "4a", 0.0184, 0.1983, 0.2312], ["H", "4a", 0.0934, 0.5346, 0.7648], ["H", "4a", 0.1625, 0.3247, 0.1557], ["H", "4a", 0.2054, 0.1803, 0.6238], ["H", "4a", 0.2135, 0.0297, 0.7792], ["O", "4a", 0.1245, 0.6939, 0.4671], ["O", "4a", 0.1326, 0.5912, 0.1144], ["O", "4a", 0.1809, 0.215, 0.4336], ["N", "4a", 0.0457, 0.1141, 0.4415]], "relaxed_in": "r²SCAN+rVV10", "starting_structure": "a measured one from the Crystallography Open Database"}, "ground_state": {"method": "r²SCAN+rVV10", "program": "dft", "energy_above_hull_meV_per_atom": 371, "magnetic_order": "none"}, "notes_on_the_results": {"notes": ["Without the coupling, neither edge is a threefold level that lies clear of the other bands, so no split-off energy is given.", "Spins at the valence edge: the band's two branches lie within 1 meV of each other. At the zone-boundary point k = (0.5, 0, 0.5) the level is fourfold, or nearly, so no one linear coefficient describes it.", "Spins at the conduction edge: the band's two branches lie within 1 meV of each other. The edge lies 0.194 Å⁻¹ from the zone-boundary point k = (0.5, 0, 0), where time reversal makes them meet, and 16 meV lower than the band there. That is more than the splitting, so the edge has been moved by something else, and no linear coefficient describes it.", "The remaining notes are on the crystal's structure and ground state.", "Its volume ends 6% smaller than in the measured structure from which it began. The calculation leaves out thermal and zero-point expansion."]}, "run_times": {"this_property": ["r²SCAN single point, 2 runs (80 atoms): 17 s (16 k-points) and 25 s (60 k-points) on 16 vCPUs (Intel Xeon).", "r²SCAN single point with band energies, 3 runs (80 atoms, 16 k-points): from 26 s (bands at 44 k-points) to 27 s (bands at 24 k-points) on 16 vCPUs, summing to 79 s.", "r²SCAN+SOC single point with band energies (80 atoms, 16 k-points, with a search for the band edges over many further k-points): 2.4 min on 16 vCPUs (AMD EPYC).", "Together these used 70 vCPU-minutes."]}}